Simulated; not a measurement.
{"formula": "C28H22Cl4N2Pt", "space_group": "P-1", "property": "relaxed structure and formation energy", "method": {"name": "r²SCAN+rVV10", "program": "dft", "known_error": "On molecular and organic crystals with hydrogen in our tests, none with a Hubbard U, it put 14 formation energies 0.1 eV per atom below their measured enthalpies, and made volumes 5% too small, on average. Its competing phases and elements may have used any of our builds. Put on one zero, their energies agreed within 0.13 meV per atom in nine of ten, but about one magnetic run in fifty ended in another state."}, "notes": ["The values with spin–orbit coupling rest on a further run, with no atom moved. All the others leave it out.", "The hull is built from a list of measured and predicted phases of these elements, in the same method. Most of those were relaxed by a learned potential and then loosely by DFT, which in a few left the potential's cell as it was.", "In our tests the cohesive energies of 22 transition metals missed by 0.4 eV per atom on average, and a compound carries its elements' errors in proportion.", "The formation energy leaves out zero-point energy, which matters with so much hydrogen.", "The cohesive energy is relative to free atoms, and not to free molecules.", "An organic compound can lie far above the hull and still keep, since its bonds change only over high barriers.", "The groups are judged by their atoms' distances, and leave out bonds to metals.", "A label such as H1 counts that element's sites, in the structure's order.", "The formation energy is relative to N₂ molecules, H₂ molecules, fcc Pt, graphite and Cl₂ molecules.", "Our list of phases has no other structure of this formula, so none was compared."], "caution": "Some of these results are doubtful; see the notes after them.", "structure": {"cell": {"a": 5.779, "b": 10.859, "c": 10.995, "alpha": 90.12, "beta": 99.06, "gamma": 99.72}, "sites": [["N", "2i", 0.2791, 0.0958, 0.1012], ["H", "2i", 0.0255, 0.5601, 0.7212], ["H", "2i", 0.0377, 0.3382, 0.767], ["H", "2i", 0.0851, 0.8768, 0.606], ["H", "2i", 0.099, 0.9237, 0.3867], ["H", "2i", 0.2121, 0.7785, 0.7835], ["H", "2i", 0.2202, 0.5664, 0.0861], ["H", "2i", 0.2321, 0.3454, 0.1278], ["H", "2i", 0.2817, 0.2477, 0.5981], ["H", "2i", 0.2983, 0.2972, 0.3801], ["H", "2i", 0.4136, 0.2745, 0.8633], ["H", "2i", 0.4141, 0.8615, 0.2843], ["Pt", "1a", 0, 0, 0], ["C", "2i", 0.1909, 0.5323, 0.7634], ["C", "2i", 0.1979, 0.4076, 0.7886], ["C", "2i", 0.2234, 0.8494, 0.561], ["C", "2i", 0.232, 0.8763, 0.4381], ["C", "2i", 0.3794, 0.7569, 0.7613], ["C", "2i", 0.396, 0.6218, 0.7926], ["C", "2i", 0.3926, 0.7871, 0.6266], ["C", "2i", 0.4099, 0.3717, 0.8426], ["C", "2i", 0.3854, 0.5394, 0.1293], ["C", "2i", 0.4098, 0.8416, 0.3806], ["C", "2i", 0.392, 0.4143, 0.1538], ["C", "2i", 0.4198, 0.2198, 0.5535], ["C", "2i", 0.4354, 0.1588, 0.1604], ["C", "2i", 0.4283, 0.2471, 0.4307], ["Cl", "2i", 0.1778, 0.035, 0.8241], ["Cl", "2i", 0.156, 0.8155, 0.0308]], "relaxed_in": "r²SCAN+rVV10", "before_relaxation": {"source": "a measured one from the Crystallography Open Database", "space_group": "P-1", "cell": {"a": 5.798, "b": 10.865, "c": 11.22, "alpha": 92.24, "beta": 101.6, "gamma": 98.56}, "sites": [["N", "2i", 0.2869, 0.0989, 0.1023], ["H", "2i", 0.0242, 0.5536, 0.7233], ["H", "2i", 0.0329, 0.3465, 0.7702], ["H", "2i", 0.1145, 0.8767, 0.5932], ["H", "2i", 0.1487, 0.9192, 0.3933], ["H", "2i", 0.2095, 0.7718, 0.7694], ["H", "2i", 0.2597, 0.5691, 0.0919], ["H", "2i", 0.2656, 0.3612, 0.1342], ["H", "2i", 0.3263, 0.2819, 0.5849], ["H", "2i", 0.3468, 0.3164, 0.3825], ["H", "2i", 0.3906, 0.2861, 0.8645], ["H", "2i", 0.4123, 0.8323, 0.3008], ["Pt", "1a", 0, 0, 0], ["C", "2i", 0.1702, 0.5291, 0.7617], ["C", "2i", 0.1751, 0.4059, 0.7894], ["C", "2i", 0.2307, 0.8441, 0.5579], ["C", "2i", 0.249, 0.8678, 0.4376], ["C", "2i", 0.365, 0.7508, 0.7562], ["C", "2i", 0.3783, 0.6174, 0.79], ["C", "2i", 0.3802, 0.774, 0.6236], ["C", "2i", 0.387, 0.3701, 0.8448], ["C", "2i", 0.4058, 0.5434, 0.1285], ["C", "2i", 0.4071, 0.8193, 0.3836], ["C", "2i", 0.4085, 0.4201, 0.1543], ["C", "2i", 0.442, 0.2487, 0.5495], ["C", "2i", 0.4426, 0.1634, 0.1627], ["C", "2i", 0.4554, 0.27, 0.4286], ["Cl", "2i", 0.1559, 0.0312, 0.8269], ["Cl", "2i", 0.1642, 0.8184, 0.0265]]}}, "values": {"formation_energy_eV_per_atom": -0.032, "energy_above_hull_meV_per_atom": 234, "cohesive_energy_eV_per_atom": 5.09, "band_gap_eV": 1.82, "gap_is_direct": true, "least_direct_gap_eV": 1.82, "density_g_per_cm3": 1.79, "volume_Å3_per_atom": 11.78, "magnetic_order": "none", "formation_energy_with_spin_orbit_eV_per_atom": -0.033, "band_gap_with_spin_orbit_eV": 1.86, "least_direct_gap_with_spin_orbit_eV": 1.86, "covalent_groups_of_non_metals_per_formula_unit": {"C14H11N": 2}, "dimensions_of_bonding": 0, "is_polar": false, "nearest_neighbours_Å": {"H–C": 1.08, "N–C": 1.15, "C–C": 1.39, "N–Pt": 1.95, "Pt–Cl": 2.33}, "neighbours": {"N": "1 C at 1.15 Å and 1 Pt at 1.95 Å (C–N–Pt 175°)", "H1, H2, H3, H4, H5, H6, H7, H8, H9, H10 and H11": "1 C at 1.08 to 1.10 Å", "Pt": "2 N at 1.95 Å (180° apart) and 4 Cl (2 at 2.33 and 2 at 2.34 Å) [PtN₂Cl₄ octahedron]", "C1, C2, C3, C4, C8, C9, C10, C11, C12 and C14": "1 H at 1.08 to 1.09 Å and 2 C at 1.39 Å (C–C–C 120°)", "C5": "1 H at 1.10 Å and 3 C (1 at 1.45, 1 at 1.52 and 1 at 1.53 Å)", "C6 and C7": "3 C at 1.39 to 1.53 Å", "C13": "1 N at 1.15 Å and 1 C at 1.45 Å (N–C–C 176°)", "Cl1 and Cl2": "1 Pt at 2.33 to 2.34 Å"}, "lowest_mixture_of_other_formulas": [{"formula": "C", "share_of_atoms": 0.43}, {"formula": "CH4", "space_group": "I-43m", "share_of_atoms": 0.307, "formation_energy_eV_per_atom": -0.258, "structure_is_from": "the Materials Project"}, {"formula": "(NH4)2PtCl6", "space_group": "P2_1/c", "share_of_atoms": 0.149, "formation_energy_eV_per_atom": -0.754, "structure_is_by_analogy": true}, {"formula": "NH4Cl", "space_group": "P-43m", "share_of_atoms": 0.105, "formation_energy_eV_per_atom": -0.706, "structure_is_from": "the Materials Project"}, {"formula": "Pt", "share_of_atoms": 0.009}], "energy_above_that_mixture_meV_per_atom": 234}, "measured": ["Measured at 100 K: a = 5.798 Å, b = 10.865 Å, c = 11.220 Å, α = 92.24°, β = 101.60° and γ = 98.56° (Bokach et al., Acta Crystallographica E, 2009; COD 2222119). The relaxed volume is 1.7% smaller. In the measured cell, the relaxed fractional coordinates put the farthest atom 0.47 Å from its measured place."], "notes_on_the_results": {"notes": ["DFT reaches this structure both by itself and after a learned potential has taken the relaxation's first steps. No distortion of lower symmetry was looked for, except any that an order of spins or orbitals brings, so the crystal may be unstable against one.", "The strongest bonds, judged by their lengths, form separate PtC₂₈N₂H₂₂Cl₄ groups, and the shortest contact between those is H–H at 2.58 Å. Between atoms other than H it is C–Cl at 3.30 Å.", "No moments survive from a start with parallel spins.", "The band gap is direct, at Γ.", "In our tests on crystals of molecules, so narrow a gap in r²SCAN+rVV10 was typically 25 to 40% narrower than HSE06's."]}, "run_times": {"relaxation_and_ground_state": ["The learned potential PET-MAD, first guess at the structure, which DFT may not use (57 atoms): 33 s on 4 vCPUs (Intel Xeon).", "r²SCAN+rVV10 single point, 3 runs (57 atoms): from 9 s (12 k-points) to 25 s (16 k-points, spin-polarised) on 16 vCPUs (Intel Xeon), summing to 57 s.", "r²SCAN+rVV10 relaxation, 5 runs (57 atoms): from 22 s (16 k-points, 2 steps) to 68 s (16 k-points, 13 steps) on 16 vCPUs (Intel Xeon), summing to 3.6 min.", "r²SCAN+rVV10 single point with band energies, 2 runs (57 atoms, 16 k-points): 13 s (bands at 30 k-points) and 19 s (bands at 79 k-points) on 16 vCPUs.", "r²SCAN+rVV10+SOC single point with band energies (57 atoms, 12 k-points, bands at 11 k-points): 30 s on 16 vCPUs (Intel Xeon).", "Together these used 92 vCPU-minutes."]}}